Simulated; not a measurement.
{"formula": "Ru2Ge3", "space_group": "Pbcn", "property": "point defect", "of": {"defect": "Ge vacancy", "site": ["Ge", "8d", 0.1749, 0.0666, 0.5878]}, "method": {"name": "r²SCAN supercell at one k-point, searched from several starting structures in PBEsol, corrected for its size, and set against HSE06's band edges, with the energies of the states that are stable or nearly so from a larger supercell of 160 atoms", "program": "VASP 6.6.1, with our DFT code for the band edges and the permittivity, and pydefect 0.10.1 for the correction", "known_error": "This sort of defect wasn't checked systematically, but donors' levels deeper than 0.1 eV were 0.4 eV from measured ones on average, and anion vacancies' 0.6 eV; formation energies were 0.5 eV off for Schottky and Frenkel pairs, nearly all in halides, and a like calculation of neutral oxygen vacancies was 0.8 eV off; those tests had no larger supercell."}, "notes": ["An element's sites are numbered in the order in which the structure lists them.", "The remaining notes are on the crystal's structure and ground state.", "In an intermetallic compound, boride, carbide or silicide of a transition metal, the gap in r²SCAN can be too wide as well as too narrow."], "caution": "Some of these results are doubtful; see the notes after them.", "values": {"host_band_gap_eV": 0.87, "stable_charges": [-3, -4], "further_charges_may_be_stable": true, "transition_levels": [{"charges": "-3/-4", "above_valence_band_eV": null, "below_conduction_band_eV": null}], "formation_energy_with_fermi_level_at_valence_band_top_eV": {"-3": null, "-4": 2.71}, "formation_energy_with_fermi_level_in_mid_gap_eV": 0.97, "growth_for_these_energies": {"favours_the_defect": "most", "chemical_potentials_from_elements_at_0_K_eV": {"Ge": -0.54}, "in_equilibrium_with": ["elemental Ru"]}, "opposite_growth": {"chemical_potentials_from_elements_at_0_K_eV": {"Ge": 0.0}, "in_equilibrium_with": ["elemental Ge"], "adds_to_formation_energy_eV": 0.54}}, "structure": {"cell": {"a": 11.462, "b": 9.248, "c": 5.726}, "sites": [["Ru", "4c", 0, 0.0434, 0.25], ["Ru", "4c", 0, 0.5741, 0.25], ["Ru", "8d", 0.2462, 0.1877, 0.2414], ["Ge", "8d", 0.074, 0.2158, 0.9591], ["Ge", "8d", 0.1344, 0.3989, 0.4025], ["Ge", "8d", 0.1749, 0.0666, 0.5878]], "relaxed_in": "r²SCAN", "starting_structure": "a calculated one from the Materials Project"}, "ground_state": {"method": "r²SCAN", "program": "our DFT code", "energy_above_hull_meV_per_atom": 0, "magnetic_order": "none"}, "notes_on_the_results": {"notes": ["Charges from +2 to −4 were calculated, in a supercell of 80 atoms whose images lie 10.9 Å apart. There, at one mean-value k-point, away from Γ, VASP relaxed 52 defect structures with PBEsol, and then, with r²SCAN, the best at each charge that the defect held. A relaxation stops, often at its first step in the second functional, once it is predicted to gain under 4 meV more in the first or 8 meV in the second, and that gain is counted. One that runs out of steps may have up to 50 meV left. The size correction (after Kumagai and Oba) uses a static permittivity of 57 to 106 by axis, from our DFT code's perturbation theory with r²SCAN. That functional gives this crystal a direct gap of only 0.53 eV, so the permittivity is a rough one, from a coarse k-mesh that avoids the points of high symmetry. Each of three sites of Ge had its own search through the charges. The numbers here are for the site Ge3, on which the defect costs least in r²SCAN, to within 0.1 eV, in mid-gap.", "Aligned by the mean electrostatic potential, HSE06's valence-band top lies 0.12 eV below r²SCAN's, and its conduction-band bottom 0.21 eV above r²SCAN's, whose gap is 0.54 eV with the supercell's settings. Unless it is said below, a deep level stays put while those edges move, so its depth changes by that edge's shift.", "With r²SCAN, VASP also relaxed the states that are stable or nearly so in a larger supercell, of 160 atoms whose images lie 14.7 Å apart, and corrected them likewise. That changed their energies by −0.05 eV at −2 and −0.10 eV at −4. The results include those changes, while the structures and any other state's energy are the first cell's. Counting from the valence-band top, the first cell alone gave (0/−1) not settled; (−1/−2) not settled; (−2/−3) not settled; (−3/−4) not settled.", "The level (−3/−4) isn't settled: at a charge of −3, its hole might trap itself in so polar a crystal, and no distortion that would trap it was calculated. It isn't known whether the defect can turn positive.", "At a charge of −4, its 5 nearest Ru (at first 2.42 to 2.79 Å away) move about 0.05 Å outwards, and its 4 nearest Ge (at first 2.79 to 2.95 Å away) move by 0.1 to 0.5 Å inwards.", "The levels on the other sites are only for information, and are from r²SCAN's energies in the first supercell, counted from HSE06's valence-band top. On Ge1 it costs 0.46 eV more in mid-gap, and has (0/−1) not settled; (−1/−2) not settled; (−2/−4) unsettled at 0.23 eV. On Ge2 it costs 0.27 eV more in mid-gap, and has (0/−1) not settled; (−1/−2) not settled; (−2/−4) unsettled at 0.08 eV. So a lower state on another site may have been missed.", "These further numbers aren't settled. States at a charge of −1 and −3 aren't counted, since a carrier might trap itself more deeply. If they are counted, then by r²SCAN's own states, at +2, +1, 0, −1, −2, −3 and −4, (−1/−2) lies 0.20 eV inside the valence band, (0/−1) lies 0.17 eV inside the valence band, (−3/−4) lies 0.11 eV inside the valence band and (−2/−3) lies 0.03 eV inside the valence band. A carrier in a wide orbital is counted from its band edge there, and moves with it from r²SCAN to HSE06. The energy of so spread a hole depends on the cell. At its one k-point, the perfect crystal's highest filled level lies 0.45 eV below the valence-band top.", "Whether a charge more positive than −3 is stable isn't known, since that turns on an energy that this method can't give.", "These numbers aren't settled, and are only for information. With the Fermi level at the valence-band top, the formation energy came out at 4.08 eV at a charge of +2, 3.68 eV at +1, 2.68 eV or less at 0, 2.68 eV or less at −1, 2.68 eV or less at −2 and 2.69 eV or less at −3. A bound isn't a run's energy, but that of the next charge with a weakly bound carrier added.", "With the Fermi level less than 0.19 eV below the conduction-band bottom its energy is below zero, so it would form until it had pushed the Fermi level back."]}, "run_times": {"this_property": ["Our DFT code, r²SCAN single point (40 atoms, 16 k-points): 32 s on 4 vCPUs (AMD EPYC).", "Our DFT code, HSE06 single point with band energies (40 atoms, 16 k-points, bands at 4 k-points): 6.2 min on 32 vCPUs (AMD EPYC).", "Our DFT code, r²SCAN single point with band energies (40 atoms, 32 k-points, bands at 4 k-points): 18 s on 16 vCPUs (AMD EPYC).", "Our DFT code, r²SCAN DFPT permittivity and Born charges with their ground state (40 atoms, 16 k-points): 25 min on 16 vCPUs (AMD EPYC).", "Our DFT code, r²SCAN DFPT Γ-point phonons with their ground state (40 atoms, 16 k-points): 6.5 h on 16 vCPUs (AMD EPYC).", "pydefect, finite-size charge corrections, 66 runs: 2 to 4 s each on 4 vCPUs (Intel Xeon), summing to 2.4 min.", "Its runs, timed or not, include those on the perfect crystal, and any on an element, but not those behind its hull of competing phases."]}}